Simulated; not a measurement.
{"formula": "Sr3AgF7", "space_group": "Cmcm", "property": "relaxed structure and formation energy", "method": {"name": "r²SCAN", "program": "dft", "known_error": "On oxides and halides in our tests, it missed measured formation enthalpies by 0.07 eV per atom and volumes by 1% on average. Its competing phases and elements may have used any of our builds. Put on one zero, their energies agreed within 0.13 meV per atom in nine of ten, but about one magnetic run in fifty ended in another state."}, "notes": ["A learned potential took the relaxation's first steps, and DFT finished it. No distortion of lower symmetry was looked for, except any that an order of spins or orbitals brings, so the crystal may be unstable against one.", "The hull is built from a list of measured and predicted phases of these elements, in the same method. Most of those were relaxed by a learned potential and then loosely by DFT, which in a few left the potential's cell as it was.", "In our tests the cohesive energies of 22 transition metals missed by 0.4 eV per atom on average, and a compound carries its elements' errors in proportion.", "A label such as Sr1 counts that element's sites, in the structure's order.", "The formation energy is relative to fcc Ag, fcc Sr (ferromagnetic in r²SCAN, unlike the real metal; the moments lower that metal by about 8 meV per Sr atom) and F₂ molecules.", "Our list of phases has no other structure of this formula, so none was compared.", "r²SCAN puts Cu's and Ag's filled d levels too high, so such a compound's gap is typically 1 to 2 eV too narrow, and can close."], "values": {"formation_energy_eV_per_atom": -3.572, "energy_above_hull_meV_per_atom": 108, "cohesive_energy_eV_per_atom": 4.88, "band_gap_eV": 2.87, "gap_is_direct": true, "least_direct_gap_eV": 2.87, "density_g_per_cm3": 4.55, "volume_Å3_per_atom": 16.72, "magnetic_order": "none", "dimensions_of_bonding": 3, "is_polar": false, "nearest_neighbours_Å": {"Ag–F": 2.3, "Sr–F": 2.4}, "neighbours": {"Ag": "6 F (2 at 2.30 and 4 at 2.51 Å)", "Sr1": "8 F (4 at 2.54 and 4 at 2.55 Å) [SrF₈ cube]", "Sr2": "7 F at 2.40 to 2.51 Å", "F1": "2 Ag at 2.30 Å and 2 Sr at 2.50 Å", "F2": "4 Sr (1 at 2.40, 1 at 2.46 and 2 at 2.54 Å)", "F3": "3 Sr (1 at 2.45, 1 at 2.51 and 1 at 2.55 Å) and 1 Ag at 2.51 Å"}, "shortest_distances_of_other_pairs_Å": {"Ag–Sr": 3.58, "Sr–Sr": 3.98}, "lowest_mixture_of_other_formulas": [{"formula": "SrF2", "space_group": "Fm-3m", "share_of_atoms": 0.818, "formation_energy_eV_per_atom": -4.24, "structure_is_from": "the Materials Project"}, {"formula": "AgF", "space_group": "P6_3/mmc", "share_of_atoms": 0.182, "formation_energy_eV_per_atom": -1.159, "structure_is_from": "our own calculations"}], "energy_above_that_mixture_meV_per_atom": 108}, "structure": {"cell": {"a": 11.116, "b": 8.228, "c": 8.042}, "sites": [["Ag", "4a", 0, 0, 0], ["Sr", "4b", 0, 0.5, 0], ["Sr", "8g", 0.2187, 0.2055, 0.25], ["F", "4c", 0, 0.1352, 0.25], ["F", "8g", 0.1384, 0.4767, 0.25], ["F", "16h", 0.1303, 0.2472, 0.5336]], "relaxed_in": "r²SCAN", "before_relaxation": {"source": "a calculated one from the Alexandria database", "space_group": "Cmcm", "cell": {"a": 11.159, "b": 8.448, "c": 8.181}, "sites": [["Ag", "4a", 0, 0, 0], ["Sr", "4b", 0, 0.5, 0], ["Sr", "8g", 0.2204, 0.2105, 0.25], ["F", "4c", 0, 0.1254, 0.25], ["F", "8g", 0.1404, 0.478, 0.25], ["F", "16h", 0.13, 0.2514, 0.5311]]}}, "notes_on_the_results": {"notes": ["Through its 6 F, Ag shares edges with 6 Sr, and corners with 2 Ag (Ag–F–Ag 122°) and 4 Sr. Through its 8 F, Sr1 shares edges with 2 Ag and 10 Sr. Through its 7 F, Sr2 shares edges with 2 Ag and 6 Sr, and corners with 2 Ag and 3 Sr.", "The AgF in the mixture lies 20 meV per atom below a measured form, which is in space group Fm-3m (COD 9008598).", "No moments survive from a start with parallel spins.", "The band gap is direct, at Γ. The valence bands are as high at the zone-boundary point k = (1, 0, 0), to within 0.01 eV. Here k is in the reciprocal axes of the conventional cell."]}, "run_times": {"relaxation_and_ground_state": ["The learned potential PET-MAD, first guess at the structure, which DFT may not use (22 atoms): 13 s on 4 vCPUs (AMD EPYC).", "r²SCAN single point (22 atoms, 36 k-points, spin-polarised): 24 s on 4 vCPUs (AMD EPYC).", "r²SCAN single point (22 atoms, 128 k-points): 11 s on 16 vCPUs (AMD EPYC).", "r²SCAN relaxation (22 atoms, 36 k-points, 4 steps): 8 s on 16 vCPUs (Intel Xeon).", "r²SCAN single point with band energies (22 atoms, 36 k-points, bands at 54 k-points): 14 s on 16 vCPUs (AMD EPYC).", "r²SCAN single point with band energies (22 atoms, 36 k-points, bands at 13 k-points): 22 s on 4 vCPUs (AMD EPYC).", "Together these used 13 vCPU-minutes."]}}